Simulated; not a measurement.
{"formula": "BaAsS3", "space_group": "P2_1/c", "property": "refractive index and optical absorption", "method": {"name": "r²SCAN+rVV10 by independent particles, moved to HSE06's gap, without excitons, local fields, phonons or spin–orbit coupling", "program": "dft", "known_error": "In our tests on 54 crystals with direct gaps over 1.2 eV, it missed the refractive index measured below the gap by 3% on average, while Abbe numbers were about a quarter too high, and absorption near the edge was often only half the measured."}, "notes": ["The onsets share the error of HSE06's gap. In our tests on 150 semiconductors to which it gave 1 to 4 eV, HSE06 missed the measured gap by 0.3 eV on average, and was up to about 1 eV too narrow in ionic ones.", "Coordinates of k are in the reciprocal axes of the conventional cell.", "The remaining notes are on the crystal's structure and ground state.", "The gap in r²SCAN+rVV10 is typically 20 to 30% too narrow, by our tests."], "structure": {"cell": {"a": 6.866, "b": 7.967, "c": 11.944, "beta": 123.69}, "sites": [["Ba", "4e", 0.2004, 0.1068, 0.247], ["As", "4e", 0.1303, 0.6149, 0.0685], ["S", "4e", 0.1118, 0.1971, 0.95], ["S", "4e", 0.2972, 0.6976, 0.9698], ["S", "4e", 0.3517, 0.5114, 0.2665]], "relaxed_in": "r²SCAN+rVV10", "starting_structure": "a calculated one from the Alexandria database"}, "values": {"refractive_index_at_long_wavelengths": 2.3, "electronic_permittivity": 5.3, "refractive_index_at_589_nm": 2.43, "refractive_index_at_589_nm_by_polarisation": {"along b": 2.4, "nearly perpendicular to the bc plane": 2.43, "at 9° from c": 2.46}, "birefringence_at_long_wavelengths": 0.075, "birefringence_at_589_nm": 0.064, "abbe_number": 12, "onset_of_direct_absorption_at_1_per_μm_eV": 3.35, "onset_above_band_gap_eV": 0.09, "onset_of_direct_absorption_at_10_per_μm_eV": 3.4, "direct_absorption_at_589_nm_per_μm": 0, "efficiency_of_an_ideal_solar_cell_0.5_μm_thick_by_direct_absorption_percent": 1.9}, "ground_state": {"method": "r²SCAN+rVV10", "program": "dft", "energy_above_hull_meV_per_atom": 5, "magnetic_order": "none"}, "notes_on_the_results": {"notes": ["Every transition is moved up by 0.69 eV, which makes the least direct gap 3.35 eV, as in HSE06. The band gap in HSE06 is 3.26 eV, and without phonons nothing is absorbed between the two.", "The transition across r²SCAN+rVV10's least direct gap, at a point near k = (0.01, 0.2, −0.11), is weak: its Kane energy 2|p|²/m is 0.53 eV, as a mean over polarisations. The first transition at that point whose mean Kane energy is 1 eV or more lies 0.11 eV higher. But absorption is strong just above that gap, so the transition across the least direct gap doesn't describe the edge.", "The polarisations' onsets lie close together: their spread, from where one reaches 1 per μm to where all do, is 0.04 eV.", "Up to 10 eV, the mean ε₂, smoothed, has peaks of 4.0 at 3.6 eV, 2.6 at 4.2 eV, 9.5 at 7.0 eV and 8.7 at 8.3 eV."]}, "run_times": {"this_property": ["HSE06 single point with band energies (20 atoms, 24 k-points, bands at 8 k-points): 35 s on 32 vCPUs (AMD EPYC).", "r²SCAN+rVV10 single point with independent-particle optics, 2 runs (20 atoms, 36 k-points): 22 s (1 k-point for the optics, 62 empty bands) and 5.8 min (117 empty bands) on 16 vCPUs (AMD EPYC).", "Together these used 1.9 vCPU-hours."]}}